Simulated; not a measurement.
{"formula": "NaGeCl3", "space_group": "P2_1/c", "property": "electric field gradients and quadrupole couplings", "method": {"name": "r²SCAN+rVV10", "program": "dft", "known_error": "In our tests on 74 crystals, 83 quadrupole couplings of various elements lay typically 10% from the measured ones, and within 25% four times in five, though small ones can be far off."}, "notes": ["The gradients are for atoms at rest. Vzz is the tensor's principal value of largest size. A coupling is the size of eQVzz/h, for the isotope's tabulated quadrupole moment Q (Stone, IAEA, INDC(NDS)-0833, 2021). A site's number counts its element's sites in the structure's order.", "The remaining notes are on the crystal's structure and ground state.", "The gap of a halide in r²SCAN+rVV10 is typically 25 to 35% too narrow, by our tests."], "structure": {"cell": {"a": 8.008, "b": 5.548, "c": 12.704, "beta": 105.01}, "sites": [["Na", "4e", 0.0994, 0.0629, 0.162], ["Ge", "4e", 0.3826, -0.0281, 0.8455], ["Cl", "4e", 0.1256, 0.5604, 0.1983], ["Cl", "4e", 0.2225, -0.0343, 0.9799], ["Cl", "4e", 0.3887, 0.1062, 0.334]], "relaxed_in": "r²SCAN+rVV10", "starting_structure": "a calculated one from the Alexandria database"}, "values": {"sites": {"Na": {"Vzz_1e21_V_per_m2": -0.41, "asymmetry": 0.53, "isotope": "23Na", "quadrupole_coupling_size_MHz": 1.04, "highest_NQR_line_MHz": 0.542}, "Ge": {"Vzz_1e21_V_per_m2": -8.26, "asymmetry": 0.26, "isotope": "73Ge", "quadrupole_coupling_size_MHz": 39.2, "highest_NQR_line_MHz": 6.49}, "Cl1": {"Vzz_1e21_V_per_m2": 11.5, "asymmetry": 0.21, "Vzz_axis": "towards a neighbouring Ge", "isotope": "35Cl", "quadrupole_coupling_size_MHz": 22.7, "highest_NQR_line_MHz": 11.4}, "Cl2": {"Vzz_1e21_V_per_m2": 12.9, "asymmetry": 0.39, "Vzz_axis": "towards a neighbouring Ge", "isotope": "35Cl", "quadrupole_coupling_size_MHz": 25.4, "highest_NQR_line_MHz": 13.0}, "Cl3": {"Vzz_1e21_V_per_m2": 13.9, "asymmetry": 0.04, "Vzz_axis": "towards a neighbouring Ge", "isotope": "35Cl", "quadrupole_coupling_size_MHz": 27.5, "highest_NQR_line_MHz": 13.8}}}, "ground_state": {"method": "r²SCAN+rVV10", "program": "dft", "energy_above_hull_meV_per_atom": 28, "magnetic_order": "none"}, "notes_on_the_results": {"notes": ["By Löwdin's projections, Cl1's p orbital along the axis of Vzz holds 1.66 electrons, and the two across it 1.93 each on average; Cl2's p orbital along the axis of Vzz holds 1.66 electrons, and the two across it 1.92 each on average; Cl3's p orbital along the axis of Vzz holds 1.62 electrons, and the two across it 1.91 each on average. These counts move charge from anions to cations, so they compare only between sites with like neighbours, and to about 0.03 electron. In our tests such counts followed large changes of a gradient, but not always those of about 10%."]}, "run_times": {"this_property": ["r²SCAN+rVV10 single point with electric field gradients (20 atoms, 80 k-points): 13 s on 16 vCPUs (Intel Xeon).", "r²SCAN+rVV10 single point (20 atoms, 80 k-points): 24 s on 16 vCPUs (Intel Xeon).", "Together these used 9.9 vCPU-minutes."]}}